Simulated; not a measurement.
{"property": "formation energy and charge levels of a defect in a 2D semiconductor or insulator", "host": "monolayer WSSe (Janus 2H)", "formula": "WSSe", "defect": "I on a site of S", "symbol": "I_S", "series": ["Atoms on a site of S, in monolayer WSSe, with what is put in changing", "Monolayers with I on the site of an anion, with the host changing"], "method": "Plane-wave PAW DFT in our DFT code, on a free-standing monolayer that repeats only in its plane, with no symmetry and no vibrations. r²SCAN+rVV10 made 61 rough relaxations in a cell of 48 sites at one k-point, from different sites, remade bonds, random moves and net spins, and from the lowest neutral shapes among 120 relaxations in a learned potential. The search had no starts from the learned potential PET-MAD. In 3,051 other cases its starts gave a neutral form over 0.1 eV (4% of a typical gap) below the other first starts' in 1.0%, and such a form of another defect in 2.4%. That test covered only neutral states. r²SCAN+rVV10 relaxed the lowest few at each charge in the main cell of 108 sites at Γ, and HSE06, which has no dispersion here, relaxed the lowest few of those, and each charge's shape at the next. r²SCAN+rVV10 also tried HSE06's lowest. rev-vdW-DF2 relaxed only r²SCAN+rVV10's lowest, or failing that HSE06's. Each of these three functionals has its own lattice, which is held. Forces were brought under 0.025 eV/Å. The charges from −2 to +2 were tried. The screened hybrid is a single point on HSE06's structure. It is r²SCAN with a share of exact exchange that follows the sheet's calculated screening, from 7% at short range to 100% at long range. Spin–orbit coupling is only in the values that name it, which are single points with any moment along the normal. Each listed charge's lowest state in the main cell was tested by our DFT code's search for lower electronic states. A charged cell is corrected to a lone defect by our own form of the dielectric-slab correction (after Komsa and others, Phys. Rev. X 4, 031044), with r²SCAN+rVV10's static polarisabilities and the far atoms' potentials. The large cell has 243 sites.", "lab_check_and_known_error": "This kind missed its lab check for levels, sites and ionisation energies, and passed it for the type of doping. The levels were measured by tunnelling in Mo and W dichalcogenides on substrates, while these sheets are free, and are themselves uncertain by 0.1 to 0.35 eV. With spin–orbit shifts added, HSE06's one-electron levels missed 21 measured depths by 0.30 eV on average (14% of the gap, against a mark of 10%), mostly by being shallower, and ordered 87% of clearly different pairs rightly. Its charge transition levels missed 12 by 0.29 eV (15%), the screened hybrid's by 0.27 (14%), and both ordered only 55% rightly. HSE06 had the measured type of doping in 24 of 26 cases, and the site, shape or spin in 10 of 14, some of them measured on thicker crystals, and two hosts' ionisation energies missed by 3% on average. Before doubtful measurements were set aside those were 25 of 29, 10 of 15 and, for three hosts, 6%. No formation energy was checked against a measurement. In r²SCAN+rVV10, and mostly in Mo and W dichalcogenides, a cell about twice as large moved formation energies and levels by 0.02 eV on average (under 1% of the mean energy or gap), though a shallow carrier's can move by 0.2. In that functional VASP repeated 49 formation energies to 0.02 eV on average (0.7% of their mean size), and 99 levels to under 0.01 eV (0.3% of the gap). In 59 cases from across this kind, a search with three times the starts found an HSE06 state that was over 0.1 eV lower (4% of a typical gap) at 10 of 195 charges, by up to 0.85 eV, though at none in a Mo or W dichalcogenide.", "definitions": "A defect counts as named while its guests stay near their sites and no other atom leaves its own by most of a bond. Other defects of the same atoms, such as swaps, weren't searched in full. Charge transition levels are thermodynamic, between the lowest shapes and spins found at each charge, and include the weakly screened energy of charging a sheet in vacuum. Of the band gaps, only the screened hybrid's and G₀W₀'s have that energy too, so a level just beyond another method's edge (a negative depth) can be inside a free sheet's gap. The screened hybrid's depths can be a few tenths of an eV too large, as its gap is mostly wider than G₀W₀'s and lacks spin–orbit coupling. A substrate or a dielectric would narrow the gap, and make donors and acceptors shallower. A carrier spreads over the cell if its mean weight on the outer half of the atoms is over 60% of that on all. A charge that is only such a carrier isn't counted, and a method that doesn't hold a charge has no value for its levels. A defect that is positive at mid-gap acts as a donor, and one that is negative as an acceptor, while a neutral one may still be a deep trap. There two charges are given where a level lies within 0.1 eV, and a neutral defect's spread carrier counts as given up. The screening length is 2π times the in-plane polarisability. One-electron levels are Kohn–Sham eigenvalues above that method's valence band, aligned by the far atoms with no charge correction. They're among the ten bands on either side of the last filled one, less those that spread over the cell. Without spin or spin–orbit coupling each holds two electrons. HSE06's solid reservoirs have r²SCAN+rVV10's cells, which are scaled to its own minimum unless they hold layers, chains or molecules. In a limit that is rich in one of the host's elements, the monolayer sets the other's, and no further compound is considered. A method in which the monolayer is unstable against its elements has no such limits. Heights count from the bent sheet, and nearest atoms are in Å from the defect's middle, with z along the normal. Moments are Hirshfeld's. A small v is a vacancy.", "notes": ["At the charge +2, r²SCAN+rVV10 didn't hold a further hole at the defect.", "At the charge -2, HSE06 didn't hold a further electron at the defect."], "host_values": {"vacuum": "Energies count from the mean of the two faces' vacuum levels. In HSE06 that of the S face, at positive z, lies 0.74 eV above the Se face's.", "lattice_constants_Å": {"HSE06": [3.222], "r²SCAN+rVV10": [3.234], "rev-vdW-DF2": [3.238]}, "bonds_in_HSE06_Å": {"W–S": [2.41], "W–Se": [2.52]}, "band_gap_eV": {"HSE06": 2.24, "screened hybrid": 2.76, "r²SCAN+rVV10": 1.85, "rev-vdW-DF2": 1.74, "r²SCAN+rVV10 with spin–orbit coupling": 1.58, "G₀W₀ from r²SCAN, on HSE06's structure": 2.54}, "valence_band_from_the_vacuum_eV": {"HSE06": -5.82, "screened hybrid": -6.12, "r²SCAN+rVV10": -5.67, "rev-vdW-DF2": -5.64, "r²SCAN+rVV10 with spin–orbit coupling": -5.43}, "static_screening_length_in_r²SCAN+rVV10_Å": 41.2, "formation_energy_eV_per_formula_unit": {"HSE06": -2.31, "r²SCAN+rVV10": -2.05, "rev-vdW-DF2": -1.95}}, "formation_energy_when_neutral_eV": {"from solid I (Cmce) and α-S": {"HSE06": 2.72, "r²SCAN+rVV10": 2.72, "rev-vdW-DF2": 2.64, "r²SCAN+rVV10 in the large cell": 2.73}}, "charge_with_the_Fermi_level_at_mid_gap": {"HSE06": "+1", "screened hybrid": "+1", "r²SCAN+rVV10": "+1", "rev-vdW-DF2": "+1"}, "charges_stable_within_the_gap": {"HSE06": [1, 0], "screened hybrid": [1, 0, -1]}, "charge_transition_levels": [{"transition": "(+1/0)", "from_the_vacuum_eV": {"HSE06": -4.34, "screened hybrid": -4.4, "r²SCAN+rVV10": -4.41, "rev-vdW-DF2": -4.49, "r²SCAN+rVV10 with spin–orbit coupling": -4.42, "r²SCAN+rVV10 in the large cell": -4.4}, "above_the_valence_band_eV": {"HSE06": 1.47, "screened hybrid": 1.72, "r²SCAN+rVV10": 1.25, "rev-vdW-DF2": 1.15, "r²SCAN+rVV10 with spin–orbit coupling": 1.0, "r²SCAN+rVV10 in the large cell": 1.26}, "below_the_conduction_band_eV": {"HSE06": 0.77, "screened hybrid": 1.05, "r²SCAN+rVV10": 0.6, "rev-vdW-DF2": 0.6, "r²SCAN+rVV10 with spin–orbit coupling": 0.58, "r²SCAN+rVV10 in the large cell": 0.59}}, {"transition": "(0/-1)", "from_the_vacuum_eV": {"HSE06": -3.45, "screened hybrid": -3.52, "r²SCAN+rVV10": -3.59, "rev-vdW-DF2": -3.69, "r²SCAN+rVV10 with spin–orbit coupling": -3.6, "r²SCAN+rVV10 in the large cell": -3.57}, "above_the_valence_band_eV": {"HSE06": 2.36, "screened hybrid": 2.59, "r²SCAN+rVV10": 2.07, "rev-vdW-DF2": 1.95, "r²SCAN+rVV10 with spin–orbit coupling": 1.82, "r²SCAN+rVV10 in the large cell": 2.09}, "below_the_conduction_band_eV": {"HSE06": -0.12, "screened hybrid": 0.17, "r²SCAN+rVV10": -0.22, "rev-vdW-DF2": -0.2, "r²SCAN+rVV10 with spin–orbit coupling": -0.25, "r²SCAN+rVV10 in the large cell": -0.24}}], "agreement_of_the_methods": "HSE06, r²SCAN+rVV10 and rev-vdW-DF2 agree on the sign of the formation energy from the elements, and span 0.08 eV, or 3% of the largest. HSE06, screened hybrid, r²SCAN+rVV10 and rev-vdW-DF2 agree on its charge at mid-gap. From the vacuum, the 4 functionals' (+1/0) levels span 0.15 eV, or 7% of HSE06's gap. From the vacuum, the 4 functionals' (0/-1) levels span 0.24 eV, or 11% of HSE06's gap.", "states": [{"charge": 1, "method": "HSE06", "net_spin_μB": 0, "structure": "One I lies 0.49 Å outwards from a site of S, with 3 W at 2.75 Å.", "Bader_charges_e": ["I -0.17"], "one_electron_levels_in_the_gap_eV": {"HSE06": ["2.10 (×2): empty, 65% on W, 15% on Se, 13% on S, 7% on I"], "r²SCAN+rVV10 with spin–orbit coupling": ["1.38 (×2): empty", "1.46 (×2): empty"]}, "charge_correction_eV": 0.81, "nearest_atoms": ["I 0.00 0.00 2.18", "W 0.00 -1.92 0.20", "W -1.67 0.96 0.20", "W 1.67 0.96 0.20", "Se 0.00 0.00 -1.40", "S 1.65 -2.86 1.68", "S 3.30 0.00 1.68", "S -1.65 -2.86 1.68", "S -1.65 2.86 1.68", "S 1.65 2.86 1.68", "S -3.30 0.00 1.68"]}, {"charge": 0, "method": "HSE06", "net_spin_μB": 1, "structure": "One I lies 0.65 Å outwards and 0.12 Å sideways from a site of S, with 3 W at 2.80 (×2) and 3.05 Å.", "largest_moments_μB": ["W 0.55", "I 0.14", "W 0.10", "W 0.10"], "Bader_charges_e": ["I -0.24"], "one_electron_levels_in_the_gap_eV": {"HSE06": ["1.35: up, filled, 58% on W, 16% on I, 13% on S, 13% on Se"], "r²SCAN+rVV10 with spin–orbit coupling": ["1.23: filled", "1.51: empty"]}, "nearest_atoms": ["I 0.00 0.00 2.32", "W -0.10 -1.85 0.22", "W 1.55 1.01 0.22", "W -1.80 1.04 0.09", "Se -0.10 0.06 -1.42", "S 3.19 0.06 1.69", "S 1.55 -2.80 1.69", "S -1.76 2.88 1.64", "S -3.38 0.08 1.64", "S -1.76 -2.78 1.67", "S 1.53 2.92 1.67"]}, {"charge": -1, "method": "HSE06", "net_spin_μB": 2, "structure": "One I lies 0.70 Å outwards from a site of S, with 3 W at 2.95 Å.", "largest_moments_μB": ["W 0.50", "W 0.50", "W 0.50", "I 0.23", "W -0.08", "W -0.08", "W -0.08"], "Bader_charges_e": ["I -0.32"], "one_electron_levels_in_the_gap_eV": {"HSE06": ["1.66 (×2): up, filled, 59% on W, 15% on Se, 13% on I, 13% on S"], "r²SCAN+rVV10 with spin–orbit coupling": ["1.33: filled", "1.41: filled"]}, "charge_correction_eV": 0.75, "nearest_atoms": ["I 0.00 0.00 2.36", "W 0.00 -1.96 0.15", "W 1.70 0.97 0.15", "W -1.70 0.98 0.15", "Se 0.00 0.00 -1.43", "S 1.64 -2.84 1.66", "S 1.64 2.84 1.66", "S -1.64 -2.84 1.66", "S -1.64 2.84 1.66", "S -3.28 0.00 1.66", "S 3.28 0.00 1.66"], "next_states_found": [{"higher_by_eV": {"HSE06": 0.06}, "net_spin_μB": 0, "structure": "One I lies 0.93 Å outwards and 0.32 Å sideways from a site of S, with 3 W at 2.87 (×2) and 3.42 Å."}, {"higher_by_eV": {"HSE06": 0.08}, "net_spin_μB": 0, "structure": "One I lies 0.75 Å outwards and 0.14 Å sideways from a site of S, with 3 W at 2.90, 2.93 and 3.13 Å. Its moments are opposed (a broken-symmetry state), so this isn't a true gap between multiplets."}]}], "run_times": ["r²SCAN+rVV10 single point in our DFT code (48 atoms): 16 s on 4 vCPUs (AMD EPYC).", "r²SCAN+rVV10 rough relaxations of the search, up to eight in turn, in our DFT code, 19 runs (48 atoms): 39 to 7,100 s each on 4 vCPUs (AMD EPYC 9755).", "relaxations with a learned potential, and not DFT (48 atoms): 5 s on one shared H100.", "r²SCAN+rVV10 single point in our DFT code, 5 runs (108 atoms): 33 to 188 s each on 16 vCPUs (AMD EPYC, AMD EPYC 9755).", "r²SCAN+rVV10 relaxation in our DFT code, 9 runs (108 atoms): 87 to 505 s each on 16 vCPUs (AMD EPYC 9755, Intel Xeon 6975P-C).", "HSE06 single point in our DFT code (108 atoms): 14 s on one H200.", "HSE06 relaxation in our DFT code, 9 runs (108 atoms): 13 to 28 s each on one H100.", "HSE06 search for a lower electronic state in our DFT code, 4 runs (108 atoms): 37 to 56 s each on one H100.", "r²SCAN+rVV10 search for a lower electronic state in our DFT code, 4 runs (108 atoms): 450 to 1,097 s each on 16 vCPUs (AMD EPYC 9755).", "screened hybrid single point in our DFT code (108 atoms): 34 s on one H200.", "screened hybrid single point with a search for a lower electronic state in our DFT code, 3 runs (108 atoms): 39 to 98 s each on one H100.", "rev-vdW-DF2 single point in our DFT code (108 atoms): 26 s on 16 vCPUs (AMD EPYC).", "rev-vdW-DF2 relaxation with a search for a lower electronic state in our DFT code, 3 runs (108 atoms): 111 to 472 s each on 16 vCPUs (AMD EPYC 9755).", "r²SCAN+rVV10 spin–orbit single point in our DFT code (108 atoms): 15 s on one H200.", "r²SCAN+rVV10 spin–orbit single point with a search for a lower electronic state in our DFT code, 3 runs (108 atoms): 19 to 62 s each on one H100.", "r²SCAN+rVV10 single point in our DFT code (243 atoms): 15 s on one H200.", "r²SCAN+rVV10 relaxation in our DFT code, 3 runs (243 atoms): 24 to 34 s each on one H100."]}